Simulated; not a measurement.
{"formula": "LaAlO3", "space_group": "R-3c", "property": "a dopant's or impurity's charge states, levels and formation energy", "of": {"defect": "Ca on Al's site"}, "series": ["Guests on Al's site in LaAlO3 (R-3c)", "Ca on Al's site in different crystals"], "results": {"r²SCAN": {"method": {"name": "r²SCAN supercell at one k-point, searched from several starting structures in PBEsol, corrected for its size, and set against HSE06's band edges", "program": "VASP 6.6.1 for the supercells and the alignment of the band edges, and our DFT code for the host's permittivities, gap in HSE06 and competing phases, with our own scripts for the search, the relaxations and the size correction", "known_error": "As it's run here, 23 levels of single acceptors were 0.20 eV from measured ones on average, or 48% of their mean depth, and mostly too deep. It gave no value for 1 more, which may be the harder ones. The tests of the method as it's run here weren't blind: the calculation, and our rules for which values count, were refined after results on those cases had been seen, though nothing was fitted to them. With earlier builds and no larger supercell, a blind test missed our pass mark on 15 acceptors, whose depths were 0.20 eV from measured ones on average (75% of the mean depth), and mostly too large. Localised holes have come out as much as 0.8 eV too deep, which for Zn in Ga₂O₃ was 108% of the measured depth. Formation energies were checked only for 8 interstitial 3d metals in Si, and were 0.43 eV (16%) from measured ones on average, and mostly too low.", "formation_energies": "They are VASP's, all lowered by 0.20 eV, which is our DFT code's difference from it on single points at a charge of −1, each with its own elements. That is because VASP's PAW files here are lighter."}, "values": {"host_band_gap_in_HSE06_eV": 5.32, "stable_charges": [0, -1], "further_charges_may_be_stable": true, "transition_levels": [{"charges": "0/-1", "rests_on": "the carrier's orbital in the distorted cell without it, which avoids self-interaction", "above_valence_band_eV": 0.91, "below_conduction_band_eV": 4.41, "kind": "hole localised at the defect"}], "formation_energy_with_fermi_level_at_valence_band_top_eV": {"0": 3.67, "-1": 4.58}, "formation_energy_with_fermi_level_in_mid_gap_eV": 1.93, "growth_for_these_energies": {"favours_the_defect": "most", "chemical_potentials_from_elements_at_0_K_eV": {"Ca": -5.31, "Al": -7.22}, "in_equilibrium_with": ["O₂ gas at 1000 K and 1 bar", "solid CaO from the Materials Project", "solid La₂O₃ from the Materials Project"]}, "unpaired_electrons": {"0": 1, "-1": 0}, "capture_of_a_carrier": {"charge_before": 0, "captures": "electron", "zero_phonon_line_eV": 4.4, "relaxation_energy_eV": 1.32, "mean_phonon_energy_meV": 61, "huang_rhys_factor": 21.7, "classical_barrier_to_nonradiative_capture_eV": 1.8, "emission_peak_if_radiative_eV": 3.08, "emission_width_at_300_K_eV": 0.73}}, "bader_charges": {"method": "Bader's partition of r²SCAN's density in our DFT code, on VASP's structures and spins, in units of e. They are usually much smaller than formal charges.", "by_the_cell's_charge": {"−1": {"guest": 1.47, "atom_that_it_replaces": 2.6, "nearest_neighbours": [{"element": "O", "count": 6, "mean_charge": -1.5, "in_the_perfect_crystal": -1.58}]}}}, "second_code": {"method": "Our DFT code repeated the stable states in r²SCAN as single points on VASP's structures and spins, with its own PAW files and its own energies of the elements. It then searched each for a lower electronic state, with the spin free and the atoms held. The structures, the band edges, any change in a larger supercell and any hydrogen-like estimate are taken from the first calculation, so those aren't checked. For a localised carrier only the closed shell at its structure was repeated, since its energy is taken from that.", "levels_above_valence_band": {"(0/−1)": {"VASP_eV": 0.91, "dft_eV": 0.89, "difference_as_percent_of_the_gap": -0.5}}, "formation_energy_from_the_elements_in_mid_gap": {"VASP_eV": 4.04, "dft_eV": 3.83, "difference_as_percent": -5.1}, "search_by_charge": {"−1": "It found no state more than 0.05 eV lower."}}}, "HSE06": {"method": {"name": "HSE06 supercell at one k-point, with the atoms relaxed from where r²SCAN left them after a search in PBEsol, and also from where the other hybrid did, and from its own state with a further hole, and corrected for its size", "program": "Our DFT code, after the semilocal runs in VASP 6.6.1, with our own scripts for the search, the relaxations and the size correction", "known_error": "As it's run here, 22 levels of single acceptors were 0.12 eV from measured ones on average, or 29% of their mean depth. It gave no value for 2 more, which may be the harder ones. The tests of the method as it's run here weren't blind: the calculation, and our rules for which values count, were refined after results on those cases had been seen, though nothing was fitted to them. It usually binds a localised hole less deeply than the study in r²SCAN does."}, "values": {"host_band_gap_eV": 5.48, "stable_charges": [1, 0, -1], "further_charges_may_be_stable": true, "transition_levels": [{"charges": "+1/0", "above_valence_band_eV": 0.49, "below_conduction_band_eV": 4.98}, {"charges": "0/-1", "above_valence_band_eV": 0.58, "below_conduction_band_eV": 4.9}], "capture_of_a_carrier": {"charge_before": 0, "captures": "electron", "zero_phonon_line_eV": 4.9, "relaxation_energy_eV": 1.46, "mean_phonon_energy_meV": 64, "huang_rhys_factor": 22.8, "classical_barrier_to_nonradiative_capture_eV": 2.04, "emission_peak_if_radiative_eV": 3.45, "emission_width_at_300_K_eV": 0.78}}}, "DD-RSH-CAM": {"method": {"name": "DD-RSH-CAM supercell at one k-point, with the atoms relaxed from where r²SCAN left them after a search in PBEsol, and from its own state with a further hole, and corrected for its size", "program": "Our DFT code, after the semilocal runs in VASP 6.6.1, with our own scripts for the search, the relaxations and the size correction", "known_error": "As it's run here, 20 levels of single acceptors were 0.53 eV from measured ones on average, or 122% of their mean depth, and mostly too deep. We count that as a miss. It gave no value for 4 more, which may be the harder ones. The tests of the method as it's run here weren't blind: the calculation, and our rules for which values count, were refined after results on those cases had been seen, though nothing was fitted to them. Localised holes have come out over 1 eV too deep, which for Li in MgO is over 150% of the measured depth."}, "values": {"host_band_gap_eV": 6.42, "stable_charges": [1, 0, -1], "further_charges_may_be_stable": true, "transition_levels": [{"charges": "+1/0", "above_valence_band_eV": 1.23, "below_conduction_band_eV": 5.18}, {"charges": "0/-1", "above_valence_band_eV": 1.36, "below_conduction_band_eV": 5.06}], "capture_of_a_carrier": {"charge_before": 0, "captures": "electron", "zero_phonon_line_eV": 5.06, "relaxation_energy_eV": 1.62, "mean_phonon_energy_meV": 66, "huang_rhys_factor": 24.6, "classical_barrier_to_nonradiative_capture_eV": 1.82, "emission_peak_if_radiative_eV": 3.44, "emission_width_at_300_K_eV": 0.83}}}}, "formation_energy_from_the_elements_in_mid_gap": {"about": "The guest comes from its element at 0 K, and any atom that it replaces returns to its own, so no compound limits their chemical potentials. The Fermi level is in the middle of HSE06's gap, and each method has its own lowest charge there. The elements have r²SCAN's structures and magnetic orders in each method, but for weak moments and moves worth under 0.05 eV, and any change that r²SCAN found in a larger supercell is added in each, unless the notes on HSE06 say otherwise. Unless it's noted otherwise, the r²SCAN and rev-vdW-DF2 values are VASP's, shifted by our DFT code's difference from it on single points in r²SCAN. The HSE06 value comes from the same code and supercells as its levels, with no dispersion forces. The rev-vdW-DF2 value comes from single points in VASP on r²SCAN's structures and spins, at each charge within 0.5 eV of the lowest in r²SCAN. HSE06's and rev-vdW-DF2's formation energies haven't been checked against measurements. The shift of VASP's values is 0.20 eV downwards.", "r²SCAN": {"program": "VASP, shifted towards our DFT code", "charge": -1, "energy_eV": 3.83}, "HSE06": {"program": "our DFT code", "charge": -1, "energy_eV": 3.74, "by_charge_with_fermi_level_at_valence_band_top_eV": {"+1": 5.41, "0": 5.91, "−1": 6.48}}, "rev-vdW-DF2": {"program": "VASP, shifted towards our DFT code", "charge": -1, "energy_eV": 3.53}, "agreement": {"on_the_sign": "they agree", "spread_eV": 0.3, "spread_as_percent_of_the_mean_size": 8}}, "explaining_quantities": {"about": "These are for the first supercell, and the charges that came out stable, except those whose energy is only an estimate. Each functional relaxes from the last one's structure, and stops once it's predicted to gain under 8 meV more (16 in r²SCAN, after its first step), so distances may be a few hundredths of an Å off its own minimum, or still the last one's. One k-point can split bonds that should be equal, by as much as 6% for a soft centre in a narrow gap, and so a splitting of that size doesn't show a real distortion. A guest's move off its site may be false too. Orbitals are Kohn–Sham ones at the supercell's one k-point, which misses the band edges, and count from that functional's own valence-band top with no correction for the cell's charge, so they aren't transition levels. The nearest atoms needn't all be bonded.", "host_band_edges_on_r²SCAN's_structure_with_the_mean_potentials_aligned": {"r²SCAN": {"valence_band_top_eV": 0.0, "conduction_band_bottom_eV": 4.39}, "HSE06": {"valence_band_top_eV": -0.78, "conduction_band_bottom_eV": 4.54}}, "host_static_permittivity_in_r²SCAN_principal_values": [26.1, 26.1, 29.2], "r²SCAN": {"moments_and_shares": "within VASP's atomic spheres", "nearest_atoms_of_the_replaced_atom_Å": {"O": [1.9, 1.9, 1.9, 1.9, 1.9, 1.9]}, "by_charge": {"0": {"nearest_atoms_Å": {"O": [2.11, 2.12, 2.13, 2.13, 2.13, 2.17]}, "guest_off_its_site_Å": 0.06, "largest_move_of_a_host_atom_Å": 0.48, "percent_of_the_trapped_carrier_on_the_guest": 2}, "-1": {"nearest_atoms_Å": {"O": [2.13, 2.13, 2.13, 2.13, 2.13, 2.13]}, "guest_off_its_site_Å": 0.0, "largest_move_of_a_host_atom_Å": 0.28, "the_cell's_moment_μB": 0, "highest_filled_orbital": {"eV": 0.06, "percent_on_the_guest": 0}, "lowest_empty_orbital": {"eV": 4.9, "percent_on_the_guest": 0}}}}, "HSE06": {"moments_and_shares": "Hirshfeld's and Voronoi's, in our DFT code", "nearest_atoms_of_the_replaced_atom_Å": {"O": [1.9, 1.9, 1.91, 1.91, 1.91, 1.91]}, "by_charge": {"+1": {"nearest_atoms_Å": {"O": [2.11, 2.11, 2.12, 2.14, 2.18, 2.2]}, "guest_off_its_site_Å": 0.08, "largest_move_of_a_host_atom_Å": 0.5, "the_cell's_moment_μB": 2, "moment_on_the_guest_μB": 0.03, "highest_filled_orbital": {"eV": -0.06, "percent_on_the_guest": 0}, "lowest_empty_orbital": {"eV": 1.75, "percent_on_the_guest": 2}}, "0": {"nearest_atoms_Å": {"O": [2.11, 2.11, 2.13, 2.13, 2.13, 2.18]}, "guest_off_its_site_Å": 0.06, "largest_move_of_a_host_atom_Å": 0.49, "the_cell's_moment_μB": 1, "moment_on_the_guest_μB": 0.02, "highest_filled_orbital": {"eV": 0.0, "percent_on_the_guest": 0}, "lowest_empty_orbital": {"eV": 1.77, "percent_on_the_guest": 2}}, "-1": {"nearest_atoms_Å": {"O": [2.12, 2.12, 2.12, 2.12, 2.12, 2.12]}, "guest_off_its_site_Å": 0.0, "largest_move_of_a_host_atom_Å": 0.27, "the_cell's_moment_μB": 0, "highest_filled_orbital": {"eV": 0.03, "percent_on_the_guest": 0}, "lowest_empty_orbital": {"eV": 6.11, "percent_on_the_guest": 0}}}}, "DD-RSH-CAM": {"moments_and_shares": "Hirshfeld's and Voronoi's, in our DFT code", "nearest_atoms_of_the_replaced_atom_Å": {"O": [1.9, 1.9, 1.9, 1.9, 1.91, 1.91]}, "by_charge": {"+1": {"nearest_atoms_Å": {"O": [2.11, 2.12, 2.12, 2.15, 2.19, 2.2]}, "guest_off_its_site_Å": 0.09, "largest_move_of_a_host_atom_Å": 0.51, "the_cell's_moment_μB": 2, "moment_on_the_guest_μB": 0.03, "highest_filled_orbital": {"eV": -0.06, "percent_on_the_guest": 0}, "lowest_empty_orbital": {"eV": 3.38, "percent_on_the_guest": 2}}, "0": {"nearest_atoms_Å": {"O": [2.11, 2.11, 2.13, 2.13, 2.13, 2.2]}, "guest_off_its_site_Å": 0.06, "largest_move_of_a_host_atom_Å": 0.5, "the_cell's_moment_μB": 1, "moment_on_the_guest_μB": 0.01, "highest_filled_orbital": {"eV": -0.03, "percent_on_the_guest": 0}, "lowest_empty_orbital": {"eV": 3.4, "percent_on_the_guest": 2}}, "-1": {"nearest_atoms_Å": {"O": [2.12, 2.12, 2.12, 2.12, 2.13, 2.13]}, "guest_off_its_site_Å": 0.0, "largest_move_of_a_host_atom_Å": 0.27, "the_cell's_moment_μB": 0, "highest_filled_orbital": {"eV": 0.02, "percent_on_the_guest": 0}, "lowest_empty_orbital": {"eV": 7.14, "percent_on_the_guest": 0}}}}}, "structure": {"host": {"relaxed_in": "r²SCAN", "relaxed_by": "our DFT code", "cell": {"a": 5.369, "c": 13.111}, "sites": [["La", "6a", 0, 0, 0.25], ["Al", "6b", 0, 0, 0], ["O", "18e", 0.47, 0, 0.25]], "starting_structure": "a measured one from the Crystallography Open Database"}, "defect_in_r²SCAN": {"supercell_vectors_Å": [[-5.369, 3.1, 8.74], [-5.369, -3.1, -8.74], [0.0, -6.199, 8.74]], "the_16_nearest_atoms_from_the_guest_by_charge_Å": {"0": [["O", -0.33, -1.73, -1.16], ["O", 0.32, 1.74, 1.16], ["O", -1.33, 1.12, -1.23], ["O", -1.72, -0.52, 1.15], ["O", 1.57, 0.59, -1.31], ["O", 1.15, -1.18, 1.41], ["La", -0.06, 0.06, 3.26], ["La", -0.04, 0.04, -3.3], ["La", -2.73, -1.51, -1.12], ["La", 2.7, 1.65, 1.06], ["La", 2.71, -1.55, -1.2], ["La", -0.1, -3.19, 1.0], ["La", -2.76, 1.6, 1.03], ["La", -0.04, 3.16, -1.12], ["Al", 2.75, -1.53, 2.17], ["Al", -2.78, -1.53, 2.18]], "-1": [["O", -1.31, 1.15, -1.21], ["O", 1.31, -1.15, 1.21], ["O", 1.65, 0.55, -1.23], ["O", -1.65, -0.55, 1.23], ["O", -0.35, -1.72, -1.2], ["O", 0.35, 1.73, 1.2], ["La", 0.0, 0.0, -3.26], ["La", 0.0, 0.0, 3.26], ["La", 2.72, 1.56, 1.08], ["La", -2.72, -1.56, -1.09], ["La", 2.72, -1.57, -1.08], ["La", 0.0, 3.14, -1.08], ["La", -2.72, 1.58, 1.08], ["La", 0.0, -3.14, 1.09], ["Al", 2.73, 1.56, -2.22], ["Al", -2.74, -1.56, 2.22]]}}}, "notes": {"on all the methods": ["Charges from +1 to −1 were calculated, in a supercell of 80 atoms whose images lie 10.7 Å apart. There, at one mean-value k-point, away from Γ, VASP relaxed 26 defect structures with PBEsol, and then, with r²SCAN, the best at each charge that the defect held. A relaxation stops, often at its first step in the second functional, once it is predicted to gain under 4 meV more in the first or 8 meV in the second (16 after its first step), and that gain is counted. One that runs out of steps may have up to 50 meV left. The size correction (after Kumagai and Oba) uses a static permittivity of 26 to 29 by axis. Of the structures in PBEsol, 12 began from random distortions, at a charge of −1. Where PBEsol left other forms near the best there, the lowest few were relaxed in r²SCAN too. That stage found no clearly lower state that is counted.", "With r²SCAN, VASP also ran the states that are stable or nearly so in a larger supercell, of 200 atoms whose images lie 14.2 Å apart, but not every run there finished and came to rest. So they all keep the first cell's energies.", "Much of the conduction-band bottom lies on La, whose 4f levels r²SCAN misplaces, so the defect's levels are less sure than usual.", "Only the nearest neighbours are listed, so longer bonds may be left out.", "Every value leaves out spin–orbit coupling, which in r²SCAN hardly changes the host's gap.", "The host was relaxed with its symmetry kept. On a coarser k-mesh that both codes took, VASP's gap with the supercell's PAW files differs from our DFT code's in HSE06 by +0.005 eV (+0.1%), and in DD-RSH-CAM by +0.012 eV (+0.2%).", "DD-RSH-CAM's share of exact exchange comes from the electronic permittivity in r²SCAN, and wasn't made self-consistent. Fitted to the screening in the random-phase approximation on r²SCAN's bands, its inverse range is 1.53 Å⁻¹.", "The search can still miss a lower structure. In 91 settled defects of a random sample, twelve further random starting structures at each charge that they held lowered the least energy at some Fermi level by over 0.1 eV in 11, in r²SCAN's first supercell. The median of those falls was 0.4 eV (17% of the gap), and the largest 1.9 eV. Counting unstable charges too, 27 of 424 states fell by over 0.1 eV. This record's values include no such further random structures.", "To scale any error here, 0.1 eV is 1.9% of this crystal's gap in HSE06. The tests and other runs of ours that the methods' notes cite mostly used earlier builds of the programs."], "on r²SCAN": ["Aligned by the mean electrostatic potential, HSE06's valence-band top lies 0.78 eV below r²SCAN's, and its conduction-band bottom 0.14 eV above r²SCAN's, whose gap is 4.39 eV with the supercell's settings. Unless it is said below, a deep level stays put while those edges move, so its depth changes by that edge's shift.", "At the level (0/−1) the hole is localised on a pair of O that were 2.57 Å apart. Its energy is taken from the orbital that it empties, in the distorted cell with that orbital filled, since r²SCAN would spread it out, and moves with the valence-band top from r²SCAN to HSE06. It isn't known whether the defect can turn positive, since no starting structure put a second hole into the first one's distortion.", "At a charge of −1, it has 6 O at 2.13 Å, where Al had 6 O at 1.90 Å. At a charge of 0 the defect has the localised hole. It is shared by two O, which close from 2.57 to 2.25 Å and hold 45% and 34% of its orbital.", "At a charge of +1 it or the atoms near it can rearrange, but the best such structure that was found misses being stable by 0.75 eV where it comes nearest: it has 6 O at 2.05 to 2.19 Å, where Al had 6 O at 1.90 Å, and one O atom has moved 1.5 Å off its site, and two O have formed a bond of 1.48 Å.", "At a charge of 0 the defect can capture an electron from the conduction-band bottom, which frees 4.40 eV. The atoms then move, by 2.9 amu^½ Å in mass-weighted distance, and give 1.32 eV to phonons, so the emission peaks at 3.08 eV. Of that relaxation, 0.37 eV is the correction for the cell's size, mostly for the ions' polarisation beyond it. The motion and its forces are only those within the cell. By the forces that set off that motion, the phonons' mean energy is 61 meV, and so the Huang–Rhys factor is 22. That makes the band 0.67 eV wide at half its height in the cold, and 0.73 eV at 300 K. The two states' parabolas cross 1.8 eV up, which is the classical barrier to capture without light. Any error in HSE06's gap passes into these energies. Stiff modes rule the phonons' mean energy, so the Huang–Rhys factor is a lower bound. In our tests of an earlier version of this method in GaN, emission peaks were 0.15 to 0.9 eV too low, or 4 to 26% of its gap.", "By this method a hole also traps itself in the perfect crystal, by 0.36 eV, so no more than the rest of its depth binds it to the defect.", "O₂ is taken as no richer than at 1000 K and 1 bar, and all else is at 0 K. With the Fermi level less than 0.73 eV below the conduction-band bottom its energy is below zero, so it would form until it had pushed the Fermi level back.", "HSE06 often makes so wide a gap too narrow, by a few tenths of an eV or, in the widest, by over 2 eV, so levels may lie further from one edge or both than is given, and one just inside the true gap may be missed. The edges' error also passes into the formation energies of charged states, and of those with a shallow or localised carrier.", "The chemical potentials rest on energies at 0 K in r²SCAN, by our DFT code, of the elements, the host and any competing phases, each relaxed within its symmetry and searched for lower magnetic states in small cells. Those phases were picked from lists of known and predicted crystals by earlier calculations and learned potentials' estimates, so one may have been missed. Unmeasured cells that seem to be only the host with a little of the guest weren't counted."], "on HSE06": ["Our DFT code then relaxed the perfect cell and six of the defect's structures in HSE06, on the same lattice. The perfect cell's atoms moved by up to 0.03 Å, which gained 0.03 eV, and the defect's structures were given the same moves beforehand. The valence-band top and the gap of 5.48 eV are HSE06's by our DFT code for the crystal's own cell, whose atoms were relaxed likewise, but on a k-mesh and with its symmetry kept. That widened the gap by 0.16 eV.", "At each structure's end our DFT code searched for a lower electronic state, with the net spin free. The atoms were held in that search, so it can miss a state that is lower only once they have moved. For the states that count it found none more than 0.03 eV lower.", "At a charge of 0 the defect was also relaxed from the structure and spin that it first had in DD-RSH-CAM, which gave no clearly lower state that it holds tightly. At a charge of +1 the defect was also relaxed from this hybrid's state at a charge of 0, with a further hole put on another O nearby, which gave the state that counts, whose gain on relaxing is from there.", "As the Fermi level rises through the gap, the defect's charge goes from +1 to 0, then −1. (+1/0) lies 0.49 eV above the valence-band top and 4.98 eV below the conduction-band bottom. (0/−1) lies 0.58 eV above the valence-band top and 4.90 eV below the conduction-band bottom.", "Counting from the valence-band top, the study from r²SCAN's energies, in HSE06's gap of 5.32 eV on r²SCAN's structure, has (0/−1) at 0.91 eV. That study's energy at a charge of 0 isn't plain r²SCAN's, whose self-interaction tends to spread a carrier. The trapped hole's energy is taken from its orbital, as calculated in the same structure without that carrier.", "At a charge of −1, it has 6 O at 2.12 Å, where Al had 6 O at 1.91 Å. At a charge of 0, with one unpaired electron and 84% of the atoms' spin on two O, it has 6 O at 2.11 to 2.18 Å, where Al had 6 O at 1.91 Å. At a charge of +1, with two unpaired electrons and 84% of the atoms' spin on four O, it has 6 O at 2.11 to 2.20 Å, where Al had 6 O at 1.91 Å.", "The defect's own relaxation in HSE06 gained 2.37 eV at +1, 0.03 eV at 0 and 0.02 eV at −1. With self-interaction taken out, the study in r²SCAN traps a hole 0.91 eV from the valence-band top, at a charge of 0. Methods can differ by half an eV or more on such a carrier, even on one structure.", "At a charge of 0 the defect can capture an electron from the conduction-band bottom, which frees 4.90 eV. The atoms then move, by 3.1 amu^½ Å in mass-weighted distance, and give 1.46 eV to phonons, so the emission peaks at 3.45 eV. Of that relaxation, 0.33 eV is the correction for the cell's size, mostly for the ions' polarisation beyond it. The motion and its forces are only those within the cell. By the forces that set off that motion, the phonons' mean energy is 64 meV, and so the Huang–Rhys factor is 23. That makes the band 0.72 eV wide at half its height in the cold, and 0.78 eV at 300 K. The two states' parabolas cross 2.0 eV up, which is the classical barrier to capture without light. Any error in HSE06's gap passes into these energies. Stiff modes rule the phonons' mean energy, so the Huang–Rhys factor is a lower bound. This hybrid's light, as it's calculated here, wasn't checked against measurement.", "The charge 0 is stable by only 0.04 eV, which is within this method's error, so it may not be stable at all. In the study in r²SCAN, the last hole at a charge of +1 is bound hardly more deeply, if at all, than one that traps itself in the perfect crystal, which gains 0.36 eV with its self-interaction avoided. So it may belong or pass to the host, and that charge may not be stable. HSE06 often makes so wide a gap too narrow, by a few tenths of an eV or, in the widest, by over 2 eV, so levels may lie further from one edge or both than is given, and one just inside the true gap may be missed.", "The search can miss holes that are trapped on separate anions, and the hybrid was given a further start for them only where its notes say so, on one choice of atoms. So a state with several holes may lie lower than any here, by some tenths of an eV or more, which would move or add levels on the valence band's side.", "A further hole began with its spin parallel to the others. "], "on DD-RSH-CAM": ["Our DFT code then relaxed the perfect cell and five of the defect's structures in DD-RSH-CAM, on the same lattice. The perfect cell's atoms moved by up to 0.02 Å, which gained 0.02 eV, and the defect's structures were given the same moves beforehand. The valence-band top and the gap of 6.42 eV are DD-RSH-CAM's by our DFT code for the crystal's own cell, whose atoms were relaxed likewise, but on a k-mesh and with its symmetry kept. That widened the gap by 0.10 eV. DD-RSH-CAM's share of exact exchange falls from 100% at short range to 23% at long range, which is the inverse of the crystal's electronic permittivity, and is half way between at 0.3 Å.", "At each structure's end our DFT code searched for a lower electronic state, with the net spin free. The atoms were held in that search, so it can miss a state that is lower only once they have moved. For the states that count it found none more than 0.03 eV lower.", "At a charge of +1 the defect was also relaxed from this hybrid's state at a charge of 0, with a further hole put on another O nearby, which gave the state that counts, whose gain on relaxing is from there.", "As the Fermi level rises through the gap, the defect's charge goes from +1 to 0, then −1. (+1/0) lies 1.23 eV above the valence-band top and 5.18 eV below the conduction-band bottom. (0/−1) lies 1.36 eV above the valence-band top and 5.06 eV below the conduction-band bottom.", "Counting from the valence-band top, the study from r²SCAN's energies, in HSE06's gap of 5.3 eV, has (0/−1) at 0.91 eV. That puts (0/−1) 4.40 eV below HSE06's conduction-band bottom. That study's energy at a charge of 0 isn't plain r²SCAN's, whose self-interaction tends to spread a carrier. The trapped hole's energy is taken from its orbital, as calculated in the same structure without that carrier.", "At a charge of −1, it has 6 O at 2.12 Å, where Al had 6 O at 1.90 Å. At a charge of 0, with one unpaired electron and 88% of the atoms' spin on two O, it has 6 O at 2.11 to 2.20 Å, where Al had 6 O at 1.90 Å. At a charge of +1, with two unpaired electrons and 88% of the atoms' spin on four O, it has 6 O at 2.11 to 2.20 Å, where Al had 6 O at 1.90 Å.", "The defect's own relaxation in DD-RSH-CAM gained 2.25 eV at +1, 0.64 eV at 0 and 0.03 eV at −1. With self-interaction taken out, the study in r²SCAN traps a hole 0.91 eV from the valence-band top, at a charge of 0. Methods can differ by half an eV or more on such a carrier, even on one structure.", "At a charge of 0 the defect can capture an electron from the conduction-band bottom, which frees 5.06 eV. The atoms then move, by 3.1 amu^½ Å in mass-weighted distance, and give 1.62 eV to phonons, so the emission peaks at 3.44 eV. Of that relaxation, 0.33 eV is the correction for the cell's size, mostly for the ions' polarisation beyond it. The motion and its forces are only those within the cell. By the forces that set off that motion, the phonons' mean energy is 66 meV, and so the Huang–Rhys factor is 25. That makes the band 0.77 eV wide at half its height in the cold, and 0.83 eV at 300 K. The two states' parabolas cross 1.8 eV up, which is the classical barrier to capture without light. Any error in DD-RSH-CAM's gap passes into these energies. Stiff modes rule the phonons' mean energy, so the Huang–Rhys factor is a lower bound. This hybrid's light, as it's calculated here, wasn't checked against measurement.", "The charge 0 is stable by only 0.07 eV, which is within this method's error, so it may not be stable at all. In the study in r²SCAN, the last hole at a charge of +1 is bound hardly more deeply, if at all, than one that traps itself in the perfect crystal, which gains 0.36 eV with its self-interaction avoided. So it may belong or pass to the host, and that charge may not be stable. In our tests on oxides of Zn, Cd or main-group metals, DD-RSH-CAM's gap was usually wider than the measured one, in nine of them by 0.7 eV on average. So this gap may be too wide, and levels may lie nearer one edge or both than is given.", "The search can miss holes that are trapped on separate anions, and the hybrid was given a further start for them only where its notes say so, on one choice of atoms. So a state with several holes may lie lower than any here, by some tenths of an eV or more, which would move or add levels on the valence band's side.", "A further hole began with its spin parallel to the others. "]}, "run_times": ["HSE06 single point, with a search for lower states, in our DFT code, 2 runs (80 atoms): 131 to 240 s each on 8 vCPUs (AMD EPYC).", "HSE06 relaxation, with a search for lower states, in our DFT code, 7 runs (80 atoms): 300 to 3,845 s each on 8 vCPUs (AMD EPYC).", "HSE06 band edges of the host in our DFT code (10 atoms): 9 s on 16 vCPUs (AMD EPYC).", "HSE06 relaxation of the host's own cell in our DFT code (10 atoms): 35 s on 8 vCPUs (Intel Xeon).", "HSE06 band edges of the host in our DFT code (10 atoms): 36 s on 8 vCPUs (Intel Xeon).", "DD-RSH-CAM single point, with a search for lower states, in our DFT code, 2 runs (80 atoms): 155 to 349 s each on 8 vCPUs (AMD EPYC).", "DD-RSH-CAM relaxation, with a search for lower states, in our DFT code, 6 runs (80 atoms): 354 to 3,903 s each on 8 vCPUs (AMD EPYC, Intel Xeon).", "DD-RSH-CAM band edges of the host in our DFT code (10 atoms): 19 s on 16 vCPUs (AMD EPYC).", "DD-RSH-CAM relaxation of the host's own cell in our DFT code (10 atoms): 54 s on 8 vCPUs (Intel Xeon).", "DD-RSH-CAM band edges of the host in our DFT code (10 atoms): 38 s on 8 vCPUs (AMD EPYC).", "HSE06 single point of a reference in our DFT code, 2 runs (1 atoms): 11 to 13 s each on 8 vCPUs (AMD EPYC).", "r²SCAN single point, with a search for lower states, in our DFT code, 3 runs (80 atoms): 42 to 75 s each on 8 vCPUs (AMD EPYC).", "r²SCAN single point of a reference in our DFT code, 2 runs (1 atoms): 3 s each on 8 vCPUs (AMD EPYC)."]}